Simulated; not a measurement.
{"title": "F• breaking the Si–Si back bond of (*Ge)(*Si)SiF₂, on Si(100)-(2×1), with one F on each dimer atom (after 1 F₂)", "sort": "a radical's attack on a back bond", "process": "chemical etching, by neutral molecules or atoms in a vacuum, with no ions, light or solvent", "equation": "(*Ge)(*Si)SiF₂ + F(g) → (*Ge)SiF₃ + *Si•", "notation": "A star marks an atom that is bound to the rest of the solid, a dot a dangling bond, and (g) one molecule or atom in the gas.", "surface": "Si(100)-(2×1), with one F on each dimer atom. Ge took the place of one of the Si atoms that bind the reacting atom to the solid. The surface had already been through (*Ge)(*Si)(*SiF)SiF + F₂(g) → (*Ge)(*Si)SiF₂ + *SiF₂. Each earlier step gave the lowest such product that a search found, whatever its barrier.", "molecules": ["F, fluorine atom"], "series": [{"series": "A radical breaks one of a surface atom's bonds (the etchant: F; the surface: Si(100)-(2×1), with one F on each dimer atom; the site: 1; the atom's end groups: F₂; the atom's bonds to the solid: 2; the atom that the radical attacks: the reacting one; the earlier steps: 1 × F₂; the atom's replaced neighbours: 1 Ge; the kind of bond: one to the solid)", "what_changes": "the bond", "here": "to *Si (a back bond)"}, {"series": "A radical breaks one of a surface atom's bonds (the etchant: F; the surface: Si(100)-(2×1), with one F on each dimer atom; the site: 1; the atom's end groups: F₂; the atom's bonds to the solid: 2; the atom that the radical attacks: the reacting one; the earlier steps: 1 × F₂; the kind of bond: one to the solid)", "what_changes": "the atom's replaced neighbours, and where an atom has unlike bonds the one that breaks", "here": "1 Ge, bond to *Si (a back bond)"}, {"series": "A radical breaks one of a surface atom's bonds (the etchant: F; the surface: Si(100)-(2×1), with one F on each dimer atom; the site: 1; the atom's end groups at first: F; the atom that the radical attacks: the reacting one; the atom's replaced neighbours: 1 Ge; the kind of bond: one to the solid; the earlier steps' gas: F₂)", "what_changes": "the number of earlier steps on that atom, and where an atom has unlike bonds the one that breaks", "here": "1, (*Ge)(*Si)SiF₂, bond to *Si (a back bond)"}, {"series": "A radical breaks one of a surface atom's bonds (the etchant: X; the surface: Si(100)-(2×1), with one X on each dimer atom; the site: 1; the bond: to *Si (a back bond); the atom's end groups: X₂; the atom's bonds to the solid: 2; the atom that the radical attacks: the reacting one; the earlier steps: 1 × X₂; the atom's replaced neighbours: 1 Ge)", "what_changes": "the halogen X", "here": "F"}], "method": {"slab": "The slab was cut from the bulk crystal, with 7 atomic layers and an H-capped back. The lowest 2 layers and their H are held. For this record DFT relaxed all but the 32 held atoms of the slab's 82 (GeSi₅₅H₁₆F₁₀), in a periodic cell of 10.87 by 10.87 Å at 90° (1.18 nm²) that is 25 Å high.", "dft": "Plane-wave PAW DFT, with a cutoff of 570 eV (around which the plane waves fade out), a 2×2 mesh of k-points shifted from Γ by 0.5 and 0.5 of a step, Gaussian smearing of 0.01 eV and a dipole correction. Each gas is one molecule in a box, at the same cutoff. Structures were converged on r²SCAN+rVV10's own forces, to 0.03 eV/Å unless a doubt says otherwise, by our optimiser, in which a learned potential only chooses the next point. Each energy is then a single point with a search for lower electronic states, magnetic ones included. The values in HSE06-D3(BJ), rev-vdW-DF2 and RPBE are such single points on r²SCAN+rVV10's structures, and not those methods' own minima or saddles. RPBE has no dispersion term, so can put a state that dispersion binds, as it does a large adsorbed molecule, far too high.", "search": "Paths were searched with the potential PET-MAD (PET-MAD-S 1.6, learned from r²SCAN without spin), with D3(BJ) added. From 1 choice of reacting atoms it relaxed 96 poses with the bonds half made, tried to climb from 4 of them to saddles, and drove the bonds from 26 other starts, and found 28 paths, repeats included. The lowest paths, if any, were then tried in DFT. A lower path, or another reaction altogether, may exist. Any barrier between the gas and the path's start wasn't searched for in DFT. Beside those counts, a second search from 22 new starts, with another learned potential, offered DFT no further path. Paths that begin after some other reaction were refused. The lowest product was also sought by a second search, from new starts. Products with no other broken bond were also sought from every side of the bond. The searches for paths gave DFT none of this step. In a further try DFT led the etchant to the bond along 5 open lines, which PET-MAD had helped to choose. On a line, one of the etchant's atoms was held near points 0.2 Å apart while the rest relaxed roughly, and was then let go. Saddles were sought freely from the humps of any line that ended as asked. Of 5 starts, 5 gave the step's new bonds with no other change, and none took the etchant to another atom or bond. The path that is given came from that try.", "clusters": "A value “on a cluster” is the slab's in HSE06-D3(BJ), plus the named method's less HSE06-D3(BJ)'s on H12F3GeSi5, which is cut from each structure around the reacting atoms, with H on its 12 cut bonds. A gas is its own cluster. Those runs are the DFT code's, all-electron and scalar-relativistic, with the functionals in x2c-TZVPPall with added diffuse functions, and with no counterpoise correction. CCSD(T) is on restricted Hartree–Fock orbitals, with a frozen core and frozen natural orbitals, in x2c-TZVPPall, and MP2 adds the step to x2c-QZVPPall with diffuse functions, without extrapolating. Whatever the cluster leaves out, such as most of a molecule's binding by dispersion, stays the hybrid's. As a test of the cut, the change from r²SCAN+rVV10 to HSE06-D3(BJ) in the reaction energy differs by 0.01 eV between cluster and slab, or 0% of that value.", "zero_point_terms": "They are harmonic, from the vibrations of 9 atoms at and around the reacting bonds, with all the others held.", "warnings": "The optimiser's points go through the program's interface for dynamics, which can warn of a trajectory's energy whenever the search jumps to an unrelated structure. A real change of electronic state at a given structure shows against its single point, and is then listed as a doubt."}, "known_errors": ["For five abstractions of H from silanes and germane by H or Br atoms in the gas, whose measured activation energies are 0.03 to 0.22 eV, r²SCAN+rVV10 and HSE06-D3(BJ) gave no barrier, and CCSD(T) on r²SCAN+rVV10's paths was 67% too low, so all missed our mark. The highest step of one atom's removal didn't predict the measured activation energies of eight whole etches of Si and SiO₂, and missed our mark. Three of those, all by halogens or their atoms, had a stage for which no path to a stable product was found, and the other five were off by 0.8 eV on average (about 80%).", "In a random 44 steps with a whole barrier, a harder search from another seed moved that by a mean 0.04 eV (3%), and lowered no highest saddle by over 0.05 eV, but in two it found only a barrier 0.3 or 0.5 eV (5 or 48%) higher. Of eight with a partial or stray path, it lowered one by 1.05 eV (75% of those barriers' mean). Of 11 with no barrier, it gave a saddle in one. ", "Energies are electronic ones, extrapolated to no smearing, with no zero-point, thermal or entropy terms and no spin–orbit coupling. They hold for this slab and coverage, and the slab's size wasn't varied for this case.", "A surface that earlier steps prepared may not be in its lowest form. "], "doubts": ["Semilocal DFT spreads an unpaired electron too widely, which usually lowers a radical's barriers, and can remove them.", "Some of these results are doubtful; see the notes after them."], "reacting_bonds": {"mechanism_searched": "The radical binds to the reacting Si atom, and the bond parts. An attack on the bond's other atom is another step.", "site_and_mechanism": "directly", "bonds_to_form": ["Si49–F83"], "bonds_to_break": ["Si49–Si41"]}, "outcome": "No barrier was found along this path. DFT followed it to the reacted state. It starts 0.31 eV below the reactants apart, with the gas's nearest atom 3.0 Å from one of the surface's. The etchant was led in along one line, and was let go 2.2 Å from the atom at which it was aimed. From any point to a later one the energy rose by no more than 0.01 eV. A free etchant may well be drawn to another atom first.", "values": [{"quantity": "barrier from the path's start to its end", "definition": "No saddle was found, in r²SCAN+rVV10. The other methods didn't test that.", "eV": {"r²SCAN+rVV10": 0.0}}, {"quantity": "reaction energy", "definition": "The energy of the path's end less that of the reactants apart. It's negative where the step releases energy. The product is the minimum in which this path ends, and may not be the lowest.", "eV": {"r²SCAN+rVV10": -4.1, "CCSD(T) on a cluster": -3.98, "HSE06-D3(BJ)": -3.85, "rev-vdW-DF2": -4.17, "RPBE": -3.78, "ωB97M-V on a cluster": -3.98}, "agreement": "The slab's 3 methods with dispersion agree on the sign, and span 0.32 eV, or 8% of r²SCAN+rVV10's value. RPBE, without dispersion, has the same sign as r²SCAN+rVV10.", "zero_point_term_to_add_eV": {"r²SCAN+rVV10": 0.06}}], "notes": ["A separate search over sites and conformers found no product of this equation alone that lies more than 0.05 eV below this path's."], "states": {"about": "All of these are r²SCAN+rVV10's, unless a key names another method. An atom's number is its place in the cell, and a bonded neighbour is any atom within about 1.3 times the sum of the covalent radii, which at a saddle can be a mere contact. Energies count from the surface before the step, with any arriving gas far away. Bader's charges are left out where their basins were doubtful, and on a slab with covalent bonds between like atoms, where their signs can mislead. Löwdin's are on another scale, and are too positive by the electrons that their orbitals miss, as their mean shows. Atoms' moments are Hirshfeld's. A slab's gap and edges are those of the whole thin slab at its k-points, surface states and underside included, so they aren't the material's own. Those points omit Γ, so they can overstate even the slab's gap, and serve only to compare states. The dipole is the whole cell's, and is positive where its positive end is on top.", "in_order": [{"state": "the surface before the step", "is": "a minimum", "lengths_Å": {"Si49–Si41": 2.34}, "bonded_neighbours_Å": {"Si41": "Si49 2.34, Si37 2.35, Si50 2.35, Si34 2.37", "Si49": "F81 1.58, F73 1.60, Si41 2.34, Ge48 2.38"}, "loewdin_charges_e": {"Si41": -0.11, "Si49": 1.28, "mean of all atoms": 0.04}, "gap_eV": {"r²SCAN+rVV10": 1.45, "HSE06-D3(BJ)": 1.9}, "band_edges_from_the_vacuum_eV": {"r²SCAN+rVV10": {"highest_filled": -6.7, "lowest_empty": -5.25}, "HSE06-D3(BJ)": {"highest_filled": -7.08, "lowest_empty": -5.18}}, "dipole_e_Å": -1.01}, {"state": "the arriving gas", "is": "an atom of F", "bonded_neighbours_Å": {"F83": "none"}, "loewdin_charges_e": {"F83": 0.0, "mean of all atoms": 0.0}, "moments_muB": {"molecule": 1.0, "F83": 1.0}}, {"state": "the path's start", "is": "no minimum, but the outer end of the line along which the etchant was led", "energy_eV": -0.31, "lengths_Å": {"Si49–F83": 3.71, "Si49–Si41": 2.34}}, {"state": "the path's end", "is": "a minimum", "energy_eV": -4.1, "lengths_Å": {"Si49–F83": 1.58, "Si49–Si41": 3.73}, "bonded_neighbours_Å": {"Si41": "Si37 2.31, Si50 2.33, Si34 2.34", "Si49": "F81 1.56, F83 1.58, F73 1.59, Ge48 2.37", "F83": "Si49 1.58"}, "loewdin_charges_e": {"Si41": 0.0, "Si49": 1.72, "F83": -0.46, "mean of all atoms": 0.05}, "moments_muB": {"cell": 1.0, "Si41": 0.51}, "gap_eV": {"r²SCAN+rVV10": 0.8, "HSE06-D3(BJ)": 1.14}, "dipole_e_Å": -1.0}]}, "structures": {"about": "Positions in Å of the reacting groups and the atoms that hold them, with the vacuum along +z. The minima and saddles are r²SCAN+rVV10's. The slab is periodic in its plane, so two bonded atoms may be printed a cell apart.", "the path's start": "Si34 2.72 8.19 12.42; Si37 5.42 5.40 12.29; Si41 4.16 6.80 13.68; Ge48 1.36 4.01 13.78; Si49 2.62 5.62 14.98; Si50 5.94 7.67 14.95; F73 1.55 6.74 15.40; F81 3.24 5.09 16.33; F83 0.23 5.27 17.80", "the path's end": "Si34 2.71 8.15 12.44; Si37 5.44 5.41 12.25; Si41 4.18 6.78 13.64; Ge48 1.34 4.03 13.81; Si49 1.57 5.27 15.82; Si50 5.91 7.62 14.95; F73 2.14 6.74 15.74; F81 2.28 4.54 17.01; F83 0.04 5.45 16.20"}, "notes_on_the_results": {"doubts": ["A lower electronic state turned up at the path's end, and was relaxed there. The path itself was followed in a higher one."]}, "run_times": ["r²SCAN+rVV10 relaxation, with the learned potential PET-MAD choosing the steps, 9 runs (80 to 83 atoms): 46 to 2,455 s each on 16 vCPUs (AMD EPYC, Intel Xeon).", "r²SCAN+rVV10 single point, with a search for lower electronic states, 13 runs (80 to 83 atoms): 64 to 2,064 s each on 16 vCPUs (AMD EPYC, AMD EPYC 9755, Intel Xeon).", "search for the lowest product with the learned potential PET-MAD and D3(BJ), 2 runs (82 to 83 atoms): 203 to 278 s each on 16 vCPUs (AMD EPYC).", "r²SCAN+rVV10 relaxation of a molecule in the DFT code, with the learned potential PET-MAD choosing the steps, 2 runs (1 to 2 atoms): 16 to 19 s each on 8 vCPUs (AMD EPYC).", "r²SCAN+rVV10 single point of a molecule in the DFT code, with a search for lower electronic states, 2 runs (1 to 2 atoms): 18 to 22 s each on 8 vCPUs (AMD EPYC).", "relaxations with the learned potential PET-MAD and D3(BJ) (82 atoms): 212 s on 8 vCPUs (AMD EPYC).", "search for the step's paths with the learned potential PET-MAD and D3(BJ), 2 runs (83 atoms): 518 to 2,564 s each on 16 vCPUs (AMD EPYC, Intel Xeon).", "starts for a second search with the learned potential PET-MAD and D3(BJ), 2 runs (83 atoms): 136 to 168 s each on 8 vCPUs (AMD EPYC).", "searches for saddles and their ends with a learned potential, and not DFT, 2 runs (83 atoms): 12 to 36 s each on one shared H100.", "r²SCAN+rVV10 search for saddles and their ends in the DFT code, with the learned potential PET-MAD choosing the steps, 2 runs (83 atoms): 1,636 to 8,283 s each on 16 vCPUs (Intel Xeon).", "rev-vdW-DF2 single point of a molecule in the DFT code, with a search for lower electronic states (1 atoms): 17 s on 8 vCPUs (AMD EPYC).", "RPBE single point of a molecule in the DFT code, with a search for lower electronic states (1 atoms): 8 s on 8 vCPUs (AMD EPYC).", "HSE06-D3(BJ) single point of a molecule in the DFT code, with a search for lower electronic states (1 atoms): 10 s on 8 vCPUs (AMD EPYC).", "rev-vdW-DF2 single point, with a search for lower electronic states, 3 runs (82 to 83 atoms): 44 to 208 s each on 16 vCPUs (AMD EPYC, AMD EPYC 9755, Intel Xeon).", "RPBE single point, with a search for lower electronic states, 3 runs (82 to 83 atoms): 44 to 153 s each on 16 vCPUs (AMD EPYC, Intel Xeon).", "HSE06-D3(BJ) single point, with a search for lower electronic states (82 atoms): 16 s on one H200.", "HSE06-D3(BJ) single point, with a search for lower electronic states, 2 runs (83 atoms): 17 to 18 s each on one H100.", "r²SCAN+rVV10 force constants by finite differences in the DFT code, 4 runs (82 to 83 atoms): 355 to 1,363 s each on 16 vCPUs (AMD EPYC, AMD EPYC 9755, Intel Xeon).", "r²SCAN+rVV10 force constants by finite differences in the DFT code (1 atoms): 24 s on 8 vCPUs (AMD EPYC).", "single points of a molecule or a capped cluster in HSE06-D3(BJ), ωB97M-V, r²SCAN+rVV10, in a triple-zeta basis, in the DFT code, 5 runs (1 to 28 atoms): 3 to 116 s each on 8 vCPUs (AMD EPYC, Intel Xeon).", "CCSD(T) of a molecule or a capped cluster in a triple-zeta basis, with MP2 in a quadruple-zeta one, in the DFT code, 3 runs (21 to 28 atoms): 261 to 614 s each on 32 vCPUs (AMD EPYC, Intel Xeon).", "CCSD(T) of a molecule or a capped cluster in a triple-zeta basis, with MP2 in a quadruple-zeta one, in the DFT code (1 atoms): 5 s on 8 vCPUs (AMD EPYC).", "search for open lines to the bond with the learned potential PET-MAD and D3(BJ) (83 atoms): 383 s on 16 vCPUs (Intel Xeon).", "r²SCAN+rVV10 search for a direct attack in the DFT code, with the learned potential PET-MAD choosing the steps, 5 runs (83 atoms): 1,392 to 5,198 s each on 16 vCPUs (AMD EPYC, Intel Xeon).", "first guesses at the step's saddles with the learned potential PET-MAD and D3(BJ) (83 atoms): 118 s on 16 vCPUs (Intel Xeon).", "relaxations with a learned potential, and not DFT (83 atoms): 21 s on one shared H100.", "checks of the proposed structures with the learned potential PET-MAD and D3(BJ) (83 atoms): 13 s on 8 vCPUs (Intel Xeon).", "search for an intact product with the learned potential PET-MAD and D3(BJ) (83 atoms): 392 s on 16 vCPUs (Intel Xeon).", "CCSD(T) of a molecule or a capped cluster in a triple-zeta basis, with MP2 in a quadruple-zeta one, in the DFT code (20 atoms): 118 s on 16 vCPUs (AMD EPYC)."]}